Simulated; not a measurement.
{"formula": "MgPd3Au2", "space_group": "Cmmm", "property": "electric field gradients and quadrupole couplings", "method": {"name": "r²SCAN", "program": "our DFT code", "known_error": "These runs use's own PAW data, which differ from the ground state's."}, "notes": ["The gradients are for atoms at rest. Vzz is the tensor's principal value of largest size. A coupling is the size of eQVzz/h, for the isotope's tabulated quadrupole moment Q (Stone, IAEA, INDC(NDS)-0833, 2021). A site's number counts its element's sites in the structure's order.", "Spin–orbit coupling is left out, which can move the gradients at and beside Au. In our tests it moved some heavy elements' by next to nothing, and Bi's in Bi₂Se₃ by over half."], "caution": "Some of these results are doubtful; see the notes after them.", "structure": {"cell": {"a": 4.154, "b": 12.465, "c": 7.401}, "sites": [["Mg", "4i", 0, 0.159, 0], ["Pd", "4k", 0, 0, 0.25], ["Pd", "8n", 0, 0.33, 0.2371], ["Au", "2b", 0.5, 0, 0], ["Au", "2c", 0.5, 0, 0.5], ["Au", "4j", 0, 0.1685, 0.5]], "relaxed_in": "r²SCAN", "starting_structure": "a calculated one from the Alexandria database"}, "values": {"sites": {"Mg": {"Vzz_1e21_V_per_m2": 0.16, "asymmetry": 0.61, "isotope": "25Mg", "quadrupole_coupling_size_MHz": 0.788, "highest_NQR_line_MHz": 0.222}, "Pd1": {"Vzz_1e21_V_per_m2": -3.2, "asymmetry": 0.06, "isotope": "105Pd", "quadrupole_coupling_size_MHz": 51.0, "highest_NQR_line_MHz": 15.3}, "Pd2": {"Vzz_1e21_V_per_m2": 3.52, "asymmetry": 0.7, "isotope": "105Pd", "quadrupole_coupling_size_MHz": 56.1, "highest_NQR_line_MHz": 15.6}, "Au1": {"Vzz_1e21_V_per_m2": -4.4, "asymmetry": 0.82, "Vzz_axis": "along c", "isotope": "197Au", "quadrupole_coupling_size_MHz": 58.2, "highest_NQR_line_MHz": 32.2}, "Au2": {"Vzz_1e21_V_per_m2": 4.02, "asymmetry": 0.24, "Vzz_axis": "along b", "isotope": "197Au", "quadrupole_coupling_size_MHz": 53.1, "highest_NQR_line_MHz": 26.8}, "Au3": {"Vzz_1e21_V_per_m2": 1.85, "asymmetry": 0.12, "Vzz_axis": "along a", "isotope": "197Au", "quadrupole_coupling_size_MHz": 24.4, "highest_NQR_line_MHz": 12.2}}}, "ground_state": {"method": "r²SCAN", "program": "our DFT code", "energy_above_hull_meV_per_atom": 44, "magnetic_order": "none"}, "notes_on_the_results": {"notes": ["At Au3, a coarser mesh of k-points changes the gradient by 6%.", "By Löwdin's projections in our DFT code, Au1's d orbitals hold 9.74 electrons, and dxy + dx²−y² − (dxz + dyz)/2 − dz² is 0.00, with z along the axis of Vzz; Au2's d orbitals hold 9.76 electrons, and dxy + dx²−y² − (dxz + dyz)/2 − dz² is −0.01, with z along the axis of Vzz; Au3's d orbitals hold 9.75 electrons, and dxy + dx²−y² − (dxz + dyz)/2 − dz² is −0.01, with z along the axis of Vzz. These counts move charge from anions to cations, so they compare only between sites with like neighbours, and to about 0.03 electron. A positive imbalance makes Vzz more positive, but uneven p orbitals, which aren't counted, often outweigh it.", "The gradient at Pd1 and Pd2 is what is left of large parts that cancel. In our repeats of gradients over 0.3 × 10²¹ V/m² that passed our other checks, our DFT code's and VASP's sizes differed by over a quarter at 3 of 36 sites of Pd.", "The gradient at Au1, Au2 and Au3 is less sure than the known error says. Those of linear gold(I) were 11 to 38% too small, and those of square-planar gold(III) up to 1.9 mm/s off, most of all where the measured one is near zero.", "At Mg, Pd1 and Pd2, a coarser mesh of k-points may change the gradient by up to a quarter, or by 0.04 × 10²¹ V/m² where it is small.", "Where the asymmetry is near 1, Vzz's sign and axis say little.", "The remaining notes are on the crystal's structure and ground state.", "The crystal lies 44 meV per atom above another structure of this formula, one built by analogy with a form of Pd₃Au₂Cd, in space group Cmmm too but with its atoms arranged differently."]}, "run_times": {"this_property": ["Our DFT code, r²SCAN single point with electric field gradients (12 atoms, 900 k-points): 45 s on 4 vCPUs (Intel Xeon).", "Our DFT code, r²SCAN single point with electric field gradients on a coarser k-mesh as a check (12 atoms, 480 k-points): 1.9 min on 4 vCPUs (Intel Xeon).", "Our DFT code, r²SCAN single point (12 atoms, 480 k-points): 15 s on 16 vCPUs (AMD EPYC).", "Together these used 15 vCPU-minutes."]}}